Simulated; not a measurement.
{"formula": "La9In2Ga", "space_group": "P4/mmm", "property": "electric field gradients and quadrupole couplings", "method": {"name": "r²SCAN", "program": "dft", "known_error": "In our tests on 74 crystals, none a known magnet or with a U, 83 quadrupole couplings lay typically 10% from the measured ones, but small ones can be far off, and in four salts with nearly degenerate d orbitals Fe's Mössbauer splittings were mostly 1.6 to 3 times too large."}, "notes": ["The gradients are for atoms at rest. Vzz is the tensor's principal value of largest size. A coupling is the size of eQVzz/h, for the isotope's tabulated quadrupole moment Q (Stone, IAEA, INDC(NDS)-0833, 2021). A site's number counts its element's sites in the structure's order.", "Spin–orbit coupling is left out, which can move the gradients at and beside In. In our tests it moved some heavy elements' by next to nothing, and Bi's in Bi₂Se₃ by over half.", "The gradients are those of the magnetic state, whose order, uneven filling of the orbitals or slight distortion can give a site a gradient or an asymmetry that the structure's symmetry forbids. Where it makes a site's atoms differ, the largest is given. An NQR line leaves out the hyperfine field of that order, which would split it."], "caution": "Some of these results are doubtful; see the notes after them.", "values": {"sites": {"La1": {"Vzz_1e21_V_per_m2": 13.7, "asymmetry": 0.0, "isotope": "139La", "quadrupole_coupling_size_MHz": 68.2, "highest_NQR_line_MHz": 14.6}, "La2": {"Vzz_1e21_V_per_m2": 14.8, "asymmetry": 0.12, "isotope": "139La", "quadrupole_coupling_size_MHz": 73.8, "highest_NQR_line_MHz": 15.8}, "La3": {"Vzz_1e21_V_per_m2": 16.2, "asymmetry": 0.0, "isotope": "139La", "quadrupole_coupling_size_MHz": 80.5, "highest_NQR_line_MHz": 17.3}, "La4": {"Vzz_1e21_V_per_m2": 15.9, "asymmetry": 0.05, "isotope": "139La", "quadrupole_coupling_size_MHz": 79.0, "highest_NQR_line_MHz": 16.9}, "In": {"Vzz_1e21_V_per_m2": 0.71, "asymmetry": 0.0, "isotope": "115In", "quadrupole_coupling_size_MHz": 13.3, "highest_NQR_line_MHz": 2.21}, "Ga": {"Vzz_1e21_V_per_m2": -0.88, "asymmetry": 0.0, "Vzz_axis": "along c", "isotope": "69Ga", "quadrupole_coupling_size_MHz": 3.62, "highest_NQR_line_MHz": 1.81}}}, "structure": {"cell": {"a": 5.032, "c": 15.101}, "sites": [["La", "1a", 0, 0, 0], ["La", "2e", 0, 0.5, 0.5], ["La", "2g", 0, 0, 0.329], ["La", "4i", 0, 0.5, 0.1602], ["In", "2h", 0.5, 0.5, 0.3308], ["Ga", "1c", 0.5, 0.5, 0]], "relaxed_in": "r²SCAN", "starting_structure": "a calculated one from the Alexandria database"}, "ground_state": {"method": "r²SCAN", "program": "dft", "energy_above_hull_meV_per_atom": 30, "magnetic_order": "ferromagnetic", "kind_of_order_is_decided_in_this_method": false}, "notes_on_the_results": {"notes": ["By Löwdin's projections, Ga's p orbital along the axis of Vzz holds 0.79 electrons, and the two across it 0.77 each on average. These counts move charge from anions to cations, so they compare only between sites with like neighbours, and to about 0.03 electron. In our tests an imbalance of under 0.2 electron followed the gradient poorly.", "At La1, La2, La3, La4 and In, a coarser mesh of k-points may change the gradient by up to a quarter, or by 0.04 × 10²¹ V/m² where it is small.", "The remaining notes are on the crystal's structure and ground state.", "The magnetic order is undecided, since the lowest states are too close to rank with confidence. DFT often gives a metal weak moments that the real one lacks, so this one's may not be real."]}, "run_times": {"this_property": ["r²SCAN single point with electric field gradients, 2 runs (12 atoms, spin-polarised): 52 s (256 k-points) and 57 s (486 k-points) on 16 vCPUs (AMD EPYC).", "r²SCAN single point (12 atoms, 256 k-points, spin-polarised): 51 s on 16 vCPUs (AMD EPYC).", "Together these used 43 vCPU-minutes."]}}